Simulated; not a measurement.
{"formula": "BaHo2CuO5", "space_group": "Pnma", "property": "relaxed structure and ground state", "method": {"name": "BLYP", "program": "our DFT code", "in_general": "The crystal is relaxed with density functional theory in our DFT code, a plane-wave PAW code, using BLYP, a GGA functional, with spin. DFT starts from a learned potential's guess (PET-MAD or PET-OMat) where that lies near the starting structure, and from the starting structure too where the guess goes far. A few collinear magnetic orders are tried wherever a moment survives, and the relaxation keeps the starting symmetry unless such an order lowers it. All this is at 0 K, for perfectly ordered crystals, without zero-point energy, spin–orbit coupling, a Hubbard U or long-range dispersion forces.", "caveats": ["Holding 4f in the core can leave false steps in formation energy against La and Lu, which keep it in the valence. We haven't measured them in BLYP. A frozen 4f shell overstates the lanthanides' contraction. In our r²SCAN tests against measured cells, insulators' volumes were typically 2% too large with Pr or Nd and 1 to 2% too small with Dy to Tm, against 0.5% too large with Y, La or Lu.", "Our PAW files hold the 4f electrons of Ho in the core, as those of a trivalent ion, so its 4f moments and levels are left out unless a method treats that shell by name."]}, "notes": ["Ho is calculated as trivalent, with its 4f electrons held in the core, so their moment and levels are left out. Its PAW file is pslibrary's, regenerated by Quantum ESPRESSO 7.5's atomic code with an added f projector that was set by agreement with VASP.", "Holding 4f in the core can leave false steps in formation energy against La and Lu, which keep it in the valence. We haven't measured them in BLYP. A frozen 4f shell overstates the lanthanides' contraction. In our r²SCAN tests against measured cells, insulators' volumes were typically 2% too large with Pr or Nd and 1 to 2% too small with Dy to Tm, against 0.5% too large with Y, La or Lu."], "values": {"volume_Å3_per_atom": 14.44, "density_g_per_cm3": 7.81, "formation_energy_eV_per_atom": -2.814, "band_gap_eV": 0.82, "least_direct_gap_eV": 0.84, "magnetic_order_without_4f_moments": "antiferromagnetic", "net_spin_moment_without_4f_moments_μB_per_formula_unit": 0.0, "largest_atomic_spin_moment_without_4f_moments_μB": 0.53}, "structure": {"cell": {"a": 12.322, "b": 5.743, "c": 7.344}, "sites": [["Ba", "4c", 0.0952, 0.25, 0.0671], ["Ho", "4c", 0.2143, 0.25, 0.6109], ["Ho", "4c", 0.4269, 0.25, 0.8954], ["Cu", "4c", 0.3386, 0.25, 0.2774], ["O", "4c", 0.4021, 0.25, 0.5872], ["O", "8d", 0.0698, 0.5048, 0.6561], ["O", "8d", 0.2289, 0.0034, 0.3544]], "relaxed_in": "BLYP", "starting_structure": "a measured one from the Crystallography Open Database", "before_relaxation": {"space_group": "Pnma", "cell": {"a": 12.182, "b": 5.663, "c": 7.134}, "sites": [["Ba", "4c", 0.0952, 0.25, 0.0696], ["Ho", "4c", 0.2116, 0.25, 0.6162], ["Ho", "4c", 0.426, 0.25, 0.8957], ["Cu", "4c", 0.3405, 0.25, 0.287], ["O", "4c", 0.3996, 0.25, 0.5806], ["O", "8d", 0.0672, 0.5073, 0.666], ["O", "8d", 0.2278, 0.004, 0.3562]]}}, "measured": ["Measured at an unlisted temperature: a = 12.182 Å, b = 5.663 Å and c = 7.134 Å (Salinas-Sanchez et al., Journal of Solid State Chemistry, 1992; COD 1006052). The relaxed volume is 5.6% larger. In the measured cell, the relaxed fractional coordinates put every atom within 0.08 Å of its measured place."], "notes_on_the_results": {"notes": ["Relaxed BaHo₂CuO₅: space group Pnma, 36 atoms in the primitive cell, 14.44 Å³ per atom, 7.81 g/cm³", "Neighbours: Ba has 11 O at 2.64 to 3.37 Å and 2 Cu at 3.36 and 3.37 Å. Ho1 has 7 O at 2.32 to 2.41 Å. Ho2 has 7 O at 2.28 to 2.43 Å and 1 Cu at 3.01 Å. Cu has 5 O (2 at 2.01, 2 at 2.04 and 1 at 2.41 Å) and 2 Ho at 2.89 and 3.01 Å [CuO₅ square pyramid]. O1 has 2 Ho at 2.28 and 2.32 Å, 1 Cu at 2.41 Å and 3 Ba (1 at 2.64 and 2 at 2.88 Å). O2 and O3 have 1 Cu at 2.01 to 2.04 Å, 3 Ho at 2.32 to 2.43 Å and 2 Ba at 3.03 to 3.37 Å. The shortest Ho–Ho distance is 3.35 Å, Ba–Ho 3.66 Å and Ba–Ba 3.84 Å.", "Formation energy: −2.814 eV per atom, from bcc Ba (space group Im-3m), hcp Ho (space group P6_3/mmc), fcc Cu (space group Fm-3m) and O₂ molecules.", "Magnetism: antiferromagnetic, with no net moment. Spins are opposed in half of the Cu–Cu pairs at 5.15 Å and in all at 5.74 Å. The spins form alternating (011) layers, 4.5 Å apart. The moments within atomic spheres, whose radii are about 0.4 of each atom's shortest bond and so grow with it, are Cu ±0.53, O2 ±0.09, O3 ±0.10 μB. Ho's 4f moment is left out, since its 4f electrons are held in the core.", "This is the lowest state found from 14 collinear starts. On the structure relaxed from parallel spins, rougher runs with fewer k-points give the states these energies in meV per Cu, by the share of Cu–Cu pairs that are opposed: this order (half at 5.15 Å, half at 5.90 Å, none at 6.17 Å and all at 7.34 Å), −18.5; half at 5.15 Å, half at 5.90 Å, none at 6.17 Å and none at 7.34 Å, −18.5; none at 5.15 Å, all at 5.90 Å, all at 6.17 Å and none at 7.34 Å, −13.7; half at 5.15 Å, half at 5.90 Å, half at 6.17 Å and all at 7.34 Å, −13.5; all at 5.15 Å, none at 5.90 Å, all at 6.17 Å and none at 7.34 Å, −11.2; parallel, 0. With the full k-points, and relaxed only where that promised a gain, this state lies 19.0 meV per Cu below parallel spins. Relaxing this order promised next to no gain, so its structure is the one to which the parallel start relaxed. The list leaves out further states, from −13.5 up.", "Band gap (BLYP): 0.82 eV, indirect. The least direct gap is 0.84 eV. That is in the zone of the magnetic cell, which is twice as large as the crystal's primitive cell and folds its bands."]}, "run_times": {"this_calculation": ["The learned potential PET-OMat, first guess at the structure, which DFT may not use (36 atoms): 11 s on 4 vCPUs (AMD EPYC).", "Our DFT code, BLYP single point, 9 runs (36 atoms): from 25 s (24 k-points, light settings) to 2.1 min (24 k-points, spin-polarised, light settings) on 4 vCPUs (Intel Xeon), summing to 13 min.", "Our DFT code, BLYP single point, 14 runs (spin-polarised): from 18 s (72 atoms, 15 k-points, light settings) to 88 s (72 atoms, 45 k-points) on 16 vCPUs, summing to 9.3 min.", "Our DFT code, BLYP relaxation (36 atoms, 40 k-points, spin-polarised, 8 steps): 2.2 min on 16 vCPUs (AMD EPYC).", "Our DFT code, BLYP single point with band energies, 3 runs (72 atoms, 45 k-points, spin-polarised): from 2.0 min (bands at 10 k-points) to 6.0 min (bands at 32 k-points) on 16 vCPUs, summing to 13 min.", "Together these used 7.3 vCPU-hours."]}}